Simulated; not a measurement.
{"formula": "Ca2LaAu3", "space_group": "Cmmm", "property": "Mössbauer parameters", "of": {"nucleus": "197Au"}, "method": {"name": "r²SCAN", "program": "dft", "known_error": "Those of linear gold(I) were 11 to 38% too small, and those of square-planar gold(III) up to 1.9 mm/s off, most of all where the measured one is near zero."}, "notes": ["Spin–orbit coupling is left out, which can move the gradients at and beside Au. In our tests it moved some heavy elements' by next to nothing, and Bi's in Bi₂Se₃ by over half.", "The line was fitted to shifts from −1.47 to +2.45 mm/s, so one outside that range may be further off."], "caution": "Some of these results are doubtful; see the notes after them.", "structure": {"cell": {"a": 5.185, "b": 15.549, "c": 3.665}, "sites": [["Ca", "4i", 0, 0.3298, 0], ["La", "2a", 0, 0, 0], ["Au", "2c", 0.5, 0, 0.5], ["Au", "4j", 0, 0.1661, 0.5]], "relaxed_in": "r²SCAN", "starting_structure": "a calculated one from the Alexandria database"}, "values": {"sites": {"Au1": {"isomer_shift_mm_per_s": null, "quadrupole_splitting_mm_per_s": -0.78, "Vzz_1e21_V_per_m2": -7.38, "asymmetry": 0.06, "Vzz_axis": "along b"}, "Au2": {"isomer_shift_mm_per_s": null, "quadrupole_splitting_mm_per_s": 0.36, "Vzz_1e21_V_per_m2": 3.15, "asymmetry": 0.73, "Vzz_axis": "along b"}}}, "ground_state": {"method": "r²SCAN", "program": "dft", "energy_above_hull_meV_per_atom": 36, "magnetic_order": "none"}, "notes_on_the_results": {"notes": ["The parameters are for atoms at rest. Velocities are for the γ ray of 77.3 keV. The splitting has the sign of eQVzz, for the ground level's tabulated quadrupole moment Q of +547 mb (Stone, IAEA, INDC(NDS)-0833, 2021). A site's number counts its element's sites in the structure's order.", "At Au1 the isomer shift comes out as +6.72 mm/s.", "At Au2 the isomer shift comes out as +6.70 mm/s.", "At Au2, a coarser mesh of k-points changes the quadrupole splitting by 0.05 mm/s.", "By Löwdin's projections in the DFT code, Au1's d orbitals hold 9.64 electrons, and dxy + dx²−y² − (dxz + dyz)/2 − dz² is −0.04, with z along the axis of Vzz; Au2's d orbitals hold 9.67 electrons, and dxy + dx²−y² − (dxz + dyz)/2 − dz² is +0.02, with z along the axis of Vzz. These counts move charge from anions to cations, so they compare only between sites with like neighbours, and to about 0.03 electron. A positive imbalance makes Vzz more positive, but uneven p orbitals, which aren't counted, often outweigh it.", "The isomer shift is against a source in Pt, from the density at the nucleus by a straight line that is fitted to the measured shifts of 12 sites. It misses those by nearly a fifth of their range, so the shift isn't given as a value."]}, "run_times": {"this_property": ["r²SCAN single point with electric field gradients (6 atoms, 2,688 k-points): 2.8 min on 4 vCPUs (Intel Xeon).", "r²SCAN single point with electric field gradients on a coarser k-mesh as a check (6 atoms, 1,152 k-points): 28 s on 4 vCPUs (Intel Xeon).", "r²SCAN single point (6 atoms, 640 k-points): 27 s on 4 vCPUs (AMD EPYC).", "Together these used 15 vCPU-minutes."]}}